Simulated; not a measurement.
{"formula": "HfVSe4", "space_group": "C2/m", "property": "band gap", "method": {"name": "HSE06, without phonons or spin–orbit coupling", "program": "dft", "known_error": "In our tests HSE06 left no gap in two magnets that are measured to have one of about 1 eV or more."}, "notes": ["The calculation keeps the crystal's symmetry, so it could miss a gap that needs orbitals or charges to order, or atoms to pair.", "The remaining notes are on the crystal's structure and ground state.", "Without a U, r²SCAN+rVV10 can turn an insulating sulfide or selenide with moments into a metal, as r²SCAN did GaV₄S₈ in our tests, though most such metals had no gap in HSE06 either.", "r²SCAN+rVV10 can give a metal moments that are too large, or that the real one lacks, and can choose the wrong order."], "caution": "The crystal's structure or ground state is in some doubt; see the notes after the results.", "structure": {"cell": {"a": 12.796, "b": 3.582, "c": 6.217, "beta": 98.8}, "sites": [["Hf", "2a", 0, 0, 0], ["V", "2d", 0, 0.5, 0.5], ["Se", "4i", 0.1204, 0, 0.3857], ["Se", "4i", 0.3743, 0, 0.1366]], "relaxed_in": "r²SCAN+rVV10", "starting_structure": "a calculated one from the Alexandria database"}, "values": {"band_gap_eV": 0.0}, "ground_state": {"method": "r²SCAN+rVV10", "program": "dft", "energy_above_hull_meV_per_atom": 61, "band_gap_eV": 0.0, "band_gap_with_spin_orbit_eV": 0.0, "magnetic_order": "ferromagnetic", "kind_of_order_is_decided_in_this_method": false}, "notes_on_the_results": {"notes": ["Neither spin has a gap at the Fermi level in HSE06.", "The remaining notes are on the crystal's structure and ground state.", "The magnetic order is undecided, since the lowest states are too close to rank with confidence."]}, "run_times": {"this_property": ["HSE06 single point with band energies, 2 runs (6 atoms, 120 k-points, bands at 7 k-points, spin-polarised): 76 to 77 s each on 16 vCPUs (Intel Xeon).", "PBEsol+U single point, 6 runs (6 atoms, 16 k-points, spin-polarised): 4 to 7 s each on 4 vCPUs (Intel Xeon), summing to 36 s.", "PBEsol+U search for the lowest filling of the orbitals (6 atoms, 16 k-points, spin-polarised, light settings): 30 s on 4 vCPUs (Intel Xeon).", "Together these used 45 vCPU-minutes."]}}